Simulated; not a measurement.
{"formula": "Cs2Li3GaO4", "space_group": "Ibam", "property": "effective masses", "method": {"name": "r²SCAN without spin–orbit coupling or phonons, as the bare bands' conductivity masses, averaged over each edge's carriers at 300 K", "program": "The DFT code and BoltzTraP2 26.3.1", "known_error": "We have no test on bands as narrow as its holes', whose masses depend strongly on the functional, and whose real carriers often hop as small polarons, while in our tests the electrons' masses of 12 semiconductors were 8% off HSE06's."}, "notes": ["A carrier's mass is the harmonic mean over directions.", "The distance to the next band is the least at one k-point, among the states within 0.1 eV of the edge.", "Coordinates of k are in the reciprocal axes of the conventional cell.", "The remaining notes are on the crystal's structure and ground state.", "The gap in r²SCAN is typically 20 to 30% too narrow, by our tests."], "values": {"electron_mass_mₑ": 0.47, "electron_masses_by_direction_mₑ": {"along c": 0.39, "along a": 0.49, "along b": 0.57}, "electron_density_of_states_mass_mₑ": 0.46, "effective_density_of_conduction_states_at_300_K_per_cm3": 7.9e+18, "conduction_bottom_at": "Γ", "distance_to_the_next_conduction_band_eV": 0.22, "hole_mass_mₑ": 6.1, "hole_masses_by_direction_mₑ": {"along b": 5.7, "along c": 6.3, "along a": 6.5}, "hole_density_of_states_mass_mₑ": 10, "effective_density_of_valence_states_at_300_K_per_cm3": 8.5e+20, "valence_top_at": "near k = (0.36, 0.3, 0)", "distance_to_the_next_valence_band_eV": 0.0}, "structure": {"cell": {"a": 5.021, "b": 9.987, "c": 11.854}, "sites": [["Cs", "8j", 0.2394, 0.1276, 0], ["Li", "4a", 0, 0, 0.25], ["Li", "8g", 0, 0.2404, 0.25], ["Ga", "4b", 0.5, 0, 0.25], ["O", "16k", 0.2329, 0.3822, 0.1765]], "relaxed_in": "r²SCAN", "starting_structure": "a calculated one from the Materials Project"}, "ground_state": {"method": "r²SCAN", "program": "dft", "energy_above_hull_meV_per_atom": 0, "magnetic_order": "none"}, "run_times": {"this_property": ["r²SCAN single point with band energies, 5 runs (20 atoms, 45 k-points): from 5 s (bands at 38 k-points) to 18 s (bands at 230 k-points) on 16 vCPUs (AMD EPYC), summing to 70 s.", "r²SCAN single point with band energies, 2 runs (20 atoms, 45 k-points): 8 s (bands at 1 k-point) and 13 s (bands at 19 k-points) on 4 vCPUs (AMD EPYC).", "BoltzTraP2, band interpolation and Boltzmann transport (20 atoms, 12 bands, 449 irreducible k-points): 19 s on 4 vCPUs (AMD EPYC).", "Together these used 21 vCPU-minutes."]}}